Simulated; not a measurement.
{"step": "Mo(PhEt)2* → Mo(PhEt)* + PhEt*", "covered_by": "CO*, 9 in the cell, or 5.4 a nm²", "abbreviations": {"PhEt": "ethylbenzene, C8H10"}, "face": "Mo(321)", "about": "Part of a network of reactions for the thermal atomic layer deposition of Mo on itself. The slab was cut from the crystal at rev-vdW-DF2's lattice (a = 3.149 Å), and is 8.2 Å thick, with its lowest 45% of atoms held. It has narrow (110) terraces, between close-packed steps. In rev-vdW-DF2's tests of this slab with Cl, CO and an adatom, a finer k-mesh than the energies' moved an energy of adsorption by up to 0.02 eV (0.9%), a wider cell (where the site was the same) by 0.010 eV (0.5%), and more held layers by 0.007 eV (0.4%), where the percentages are of those energies' mean size.", "method": "Plane-wave PAW DFT in our DFT code. rev-vdW-DF2 made the structures and vibrations, from starts that learned potentials proposed, and r²SCAN+rVV10, optB88-vdW and RPBE are single points on those structures. optB88-vdW is close kin to rev-vdW-DF2, so their agreement shows little. RPBE has no dispersion, so it binds large fragments too weakly, to the slab and to each other. A star marks what is adsorbed. Energies are electronic, with no zero-point energy unless they say so. PET-MAD ran with D3 dispersion. The slab is Mo99, with its lowest 45 atoms held, in a cell of 1.67 nm² by 27.5 Å, with a dipole correction. Its k-mesh is 2×2 shifted for structures and 2×2 shifted for energies, which are extrapolated from a Gaussian smearing of 0.2 eV. Each energy had a search for lower electronic states. rev-vdW-DF2's also tested for a magnet, and the other methods have spin only where it found one. In a bond or a structure the slab's atoms are marked (s) and the layer's (l), and z is from the slab's highest atom under the layer alone. Atoms count as bonded within 1.22 times the sum of their covalent radii plus 0.1 Å, and hollows of different stacking aren't told apart. Wavenumbers are with the slab held still, so by the reduced mass the stretch of a bond to one of its atoms is too low, by up to about half where that atom is much the lighter. The layer is held still too, so the stretch of a heavy atom's bond to one of its light atoms can be several times too low. The layer's copies are spectators, and whatever the equation names is added to them. Every structure has that same count, which stay whole on the slab but are arranged anew, and its energy is taken against the layer alone, as its own search arranged it, which needn't be the lowest way. What is added can squeeze the spectators into the rest of a small cell, which can cost more than on a wide face at this coverage. Only a metal atom that is added, bare or in a complex, may bond to spectators, and not if one of its ligands is their like. Any other bond to one counts as another species, and so as another step. Whether such a layer would form, or last at a process's temperature, isn't tested here. Each reactant and product is at its lowest found, in a cell of its own with the whole layer. But Mo(PhEt)2* was sought by landing the free molecule, so a lower form may lie behind a barrier. A path may pass through such a form, and the values still count from the given one.", "the_layer_alone_in_rev-vdW-DF2": {"copies_by_their_bonds": {"C to 4 Mo; O to 1 Mo": 4, "C to 3 Mo; O to 2 Mo": 4, "C to 4 Mo; O to 2 Mo": 1}}, "search": "The learned potential PET-MAD began 32 scans, tried tops in 160 further arrangements of the spectators, and refined the lowest. DFT tried 3 of its lowest paths, and a lower one may exist. Moves between sites, of the spectators too, are taken to be faster than the step.", "known_errors": ["Against 15 barriers of small molecules on Ru, Rh, Ir and NiAl, derived from measurements (three are those of functionals that match molecular beams, one of them RPBE), the mean absolute error was 0.41 eV (46% of the mean size) in rev-vdW-DF2, 0.50 (55%) in r²SCAN+rVV10, 0.35 (39%) in optB88-vdW and 0.16 (18%) in RPBE. On average rev-vdW-DF2 put the 7 from the gas 0.56 eV (77%) too low, the 5 splittings on the surface 0.29 eV (31%) too low and the 3 recombinations 0.28 eV (22%) too high. In rev-vdW-DF2, 29 differences between them of over 0.2 eV (0.87 on average) were 58% off, and 86% had the right sign. So rev-vdW-DF2 missed our pass mark (0.2 eV and 25%, with differences under 50% off and 85% right in sign). RPBE met it. Trends between faces are barely tested. No measured case had a halogen, a precursor or a large ligand, or was on Mo or a silicide.", "In all 26 whole reactions that were checked against tabulated enthalpies (of metal halides, carbonyls and RuO₄), all four methods put the way from the gaseous precursor to the film too far uphill, by a mean 1.6 to 1.9 eV a molecule (47% to 57% of the mean size). Their spread doesn't show this error, and how it's shared among the steps is unknown.", "That check is of clean faces. Among spectators only two values were checked, water's binding among O on Ru and CO's barrier to burning among O on Rh (with 0.44 of a layer, against the measured 0.5), and the mean absolute error was 0.18 eV (20% of the mean size) in rev-vdW-DF2, 0.33 (37%) in r²SCAN+rVV10, 0.18 (21%) in optB88-vdW and 0.27 (30%) in RPBE. These are too few for a pass.", "A lower arrangement may exist. A fragment that is no step's reactant has seldom had such a start.", "Of 161 random states and tops on covered faces, a search twice as long from another seed found one lower by over 0.1 eV for 29 (18%), by 1.12 eV at most, and only a higher one for 25. It found one for 1 of the 2 that had none.", "In 14 random cases with no spin in the narrower cells, VASP's r²SCAN+rVV10 gave the saddles' heights over their two ends within 0.008 eV of this program's on average (1.0% of their mean size), and 0.04 eV at worst."], "outcome": "The top is a saddle that was converged on DFT's forces, with a negative curvature along its mode. DFT relaxations from its two sides gave the structures before and after it. Those could stop at 0.05 eV/Å, so either may be a shelf and no true minimum.", "top_above_the_reactants_eV": {"covered": {"rev-vdW-DF2": 0.4, "r²SCAN+rVV10": 0.52, "optB88-vdW": 0.36, "RPBE": 0.49, "range": "0.16 eV, 36% of their mean size (0.16 eV without RPBE)"}, "clean": {"rev-vdW-DF2": 0.33, "r²SCAN+rVV10": 0.38, "optB88-vdW": 0.26, "RPBE": 0.27}}, "top_above_the_free_molecule_eV": {"covered": {"rev-vdW-DF2": -3.79, "r²SCAN+rVV10": -3.99, "optB88-vdW": -3.96, "RPBE": -0.63, "range": "3.36 eV, 109% of their mean size (0.20 eV without RPBE)", "signs": "agree"}, "clean": {"rev-vdW-DF2": -5.42, "r²SCAN+rVV10": -6.0, "optB88-vdW": -5.27, "RPBE": -2.62}}, "rise_of_the_top_from_the_clean_face_eV": {"rev-vdW-DF2": 1.64, "r²SCAN+rVV10": 2.01, "optB88-vdW": 1.31, "RPBE": 1.99, "range": "0.70 eV, 40% of their mean size (0.70 eV without RPBE)", "signs": "agree"}, "entrance": "PET-MAD pressed the molecule through the layer onto the slab and lifted it off in several ways, and DFT relaxed only the highest point of the lowest one or two, with the height of its centre held and springs that keep its bonds from stretching far, which can raise it. A point whose layer then moved by over 0.8 Å is passed over, so the easiest way in may be lower. It lay 3.2 Å from the slab, and at -0.97 eV against the free molecule in rev-vdW-DF2. So no clear barrier over the gas was seen, but the potential may hide one further in.", "rates": {"about": "By transition-state theory, at kT/h over the highest in free energy of the top and the two sides, with no tunnelling, diffusion or count of equivalent paths. Where two fragments meet, a constant is per site, and is to be multiplied by both coverages. The adsorbate's atoms vibrate harmonically on a rigid slab, with imaginary modes and those under 50 cm⁻¹ raised to that, which understates the entropy of what is loosely bound. They leave out the layer's own vibrations and the entropy of its arrangements. The products apart have no energy here, so no rise to them is counted.", "°C": [200, 300, 400], "forward": {"rev-vdW-DF2_zero_point_change_to_the_top_eV": 0.01, "rev-vdW-DF2_prefactor_over_the_top_at_300_°C_per_s": "5.5e+12", "log10_rate_constant_per_s": {"rev-vdW-DF2": [8.3, 9.1, 9.7], "r²SCAN+rVV10": [7.1, 8.1, 8.8], "optB88-vdW": [8.7, 9.4, 10.0], "RPBE": [7.4, 8.4, 9.0], "range": [1.6, 1.3, 1.2], "range_without_RPBE": [1.6, 1.3, 1.2]}}, "from_the_gas": {"about": "Of an ideal gas that is trapped at every collision, and then either leaves or takes this step, on 15 sites a nm². It assumes a free way to where the path begins, which may be a ready hole in the layer, so the real chance may be orders of magnitude lower.", "collisions_per_site_and_s_at_10_Pa": [4600.0, 4200.0, 3900.0], "log10_chance_per_collision_if_the_way_in_is_free": {"rev-vdW-DF2": [0.0, 0.0, 0.0], "r²SCAN+rVV10": [0.0, 0.0, 0.0], "optB88-vdW": [0.0, 0.0, 0.0], "RPBE": [-0.1, -0.6, -1.2], "range": [0.1, 0.6, 1.2], "range_without_RPBE": [0.0, 0.0, 0.0]}}}, "in_rev-vdW-DF2": {"apart": {"Mo(PhEt)2*": "Mo to 6 Mo; C to 1 Mo (×3); C to 2 Mo (×5)"}, "along_the_path": {"before": {"eV_against_the_top_on_the_structures_mesh": -0.27, "parting_Mo1–C16_Å": 2.5, "bonded": "Mo to 6 Mo; C to 1 Mo (×5); C to 2 Mo (×2); C to 3 Mo"}, "top": {"eV_against_the_top_on_the_structures_mesh": 0.0, "parting_Mo1–C16_Å": 3.0, "bonded": "Mo to 6 Mo; C to 1 Mo (×4); C to 2 Mo (×4)"}, "after": {"eV_against_the_top_on_the_structures_mesh": -0.1, "parting_Mo1–C16_Å": 3.46, "bonded": "Mo to 6 Mo; C to 1 Mo (×3); C to 2 Mo (×5)"}}, "at_the_top": {"bonds_to_the_slab_Å": {"Mo1–Mo(s)": [2.53, 2.59, 2.79, 2.97, 3.0, 3.11], "C9–Mo(s)": [2.23], "C10–Mo(s)": [2.46, 2.54], "C12–Mo(s)": [2.52, 2.65], "C14–Mo(s)": [2.27], "C16–Mo(s)": [2.33], "C18–Mo(s)": [2.49, 2.58], "C30–Mo(s)": [2.29, 2.41], "C32–Mo(s)": [2.28]}, "own_bonds_Å": {"C2–C6": 1.53, "C6–C9": 1.51, "C9–C10": 1.45, "C10–C12": 1.45, "C12–C14": 1.43, "C14–C16": 1.46, "C9–C18": 1.44, "C16–C18": 1.46, "C20–C24": 1.54, "Mo1–C27": 2.31, "C24–C27": 1.51, "Mo1–C28": 2.61, "C27–C28": 1.41, "C28–C30": 1.47, "C30–C32": 1.46, "C32–C34": 1.41, "Mo1–C36": 2.29, "C27–C36": 1.44, "C34–C36": 1.43}, "bader_charge_e": -0.86, "bader_charges_e": {"Mo1": 0.36, "C2": 0.03, "C6": 0.07, "C9": -0.12, "C10": -0.21, "C12": -0.18, "C14": -0.15, "C16": -0.2, "C18": -0.22, "C20": 0.03, "C24": 0.05, "C27": -0.12, "C28": -0.11, "C30": -0.29, "C32": -0.16, "C34": -0.09, "C36": -0.18}, "work_function_eV": {"the_layer_alone": 5.38, "with_it": 4.49}, "wavenumbers_cm-1": "97i 35 66 75 86 97 102 111 120 133 156 168 175 181 205 209 214 219 249 263 276 323 343 352 363 369 421 469 496 513 533 544 568 630 646 709 728 750 752 766 774 778 800 835 838 856 872 874 902 929 937 941 948 952 958 987 996 1030 1032 1043 1051 1069 1084 1129 1136 1151 1159 1220 1232 1263 1271 1278 1286 1294 1297 1340 1355 1357 1361 1366 1391 1391 1405 1420 1424 1429 1441 1443 1448 1450 1460 2763 2819 2893 2895 2943 2945 2960 2997 3007 3015 3016 3019 3026 3051 3053 3072 3075 3100 3100 3115", "to_the_nearest_spectators_Å": ["H33–O(l) 2.37", "H11–O(l) 2.40", "H35–O(l) 2.44"], "structure_Å": "Mo1 0.00 0.00 0.62; C2 -3.63 2.64 4.52; H3 -2.69 2.06 4.47; H4 -4.42 1.96 4.87; H5 -3.50 3.42 5.28; C6 -3.99 3.26 3.17; H7 -4.92 3.84 3.26; H8 -3.21 3.97 2.85; C9 -4.16 2.19 2.12; C10 -5.41 1.48 1.96; H11 -6.27 1.91 2.49; C12 -5.39 0.06 1.68; H13 -6.23 -0.55 2.04; C14 -4.15 -0.62 1.50; H15 -4.06 -1.63 1.88; C16 -2.92 0.15 1.31; H17 -2.02 -0.40 1.65; C18 -2.97 1.58 1.58; H19 -2.03 2.07 1.88; C20 1.28 2.73 4.19; H21 1.38 2.02 5.02; H22 0.84 3.66 4.56; H23 2.29 2.96 3.82; C24 0.42 2.14 3.06; H25 0.35 2.88 2.24; H26 -0.60 1.97 3.43; C27 0.98 0.84 2.54; C28 2.18 0.83 1.79; H29 2.59 1.80 1.49; C30 3.06 -0.34 1.70; H31 4.13 -0.13 1.95; C32 2.51 -1.60 2.17; H33 3.15 -2.46 2.35; C34 1.15 -1.62 2.56; H35 0.72 -2.58 2.85; C36 0.40 -0.44 2.84; H37 -0.50 -0.52 3.46; Mo(s) -0.47 -0.75 -1.81; Mo(s) 1.91 0.71 -1.72; Mo(s) -2.42 0.90 -0.84; Mo(s) -0.10 2.29 -0.97; Mo(s) 2.01 -1.37 -0.05; Mo(s) -0.37 -2.88 -0.15; Mo(s) -4.55 2.66 -0.02; Mo(s) -6.92 1.31 -0.09; Mo(s) -4.75 -0.52 -0.69; Mo(s) 4.47 -0.22 -0.25; O(l) 5.50 -2.52 2.00; O(l) -8.10 2.58 1.09; O(l) 1.05 -4.91 2.20"}}, "doubts": ["Some of these results are doubtful; see the notes after them."], "notes_on_the_results": {"doubts": ["Mo(PhEt)2* has a ring that lies on the surface, and holds its Mo by only one carbon, so it's well on the way to splitting.", "Mo(PhEt)2* on the clean face has a ring that lies on the slab, and holds its Mo by only one carbon, so it's well on the way to splitting."]}, "run_times": ["a search for a fragment's layers with the learned potential PET-MAD (161 atoms): 7,889 s on 16 vCPUs (Intel Xeon).", "anneals by molecular dynamics, and relaxations with a learned potential, and not DFT (117 atoms): 109 s on one shared H100.", "relaxations with a learned potential, and not DFT (117 atoms): 2 s on one shared H100.", "rev-vdW-DF2 relaxation of a slab in our DFT code, 4 runs (117 atoms): 179 to 1,000 s each on 16 vCPUs (AMD EPYC, Intel Xeon).", "rev-vdW-DF2 single point on a slab in our DFT code, with a search for lower electronic states, 4 runs (117 to 154 atoms): 89 to 2,268 s each on 16 vCPUs (AMD EPYC, Intel Xeon).", "a search for a fragment's poses with the learned potential PET-MAD (136 atoms): 2,212 s on 16 vCPUs (Intel Xeon).", "a search for a step's saddles with the learned potential PET-MAD, 2 runs (136 to 154 atoms): 2,156 to 5,201 s each on 16 vCPUs (AMD EPYC, Intel Xeon).", "a search for a fragment's poses among spectators with the learned potential PET-MAD (154 atoms): 2,621 s on 16 vCPUs (AMD EPYC).", "rev-vdW-DF2 search for a saddle and its ends in our DFT code, with the learned potential PET-MAD choosing the steps (154 atoms): 9,525 s on 16 vCPUs (Intel Xeon).", "r²SCAN+rVV10 single point on a slab in our DFT code, with a search for lower electronic states, 2 runs (117 to 154 atoms): 290 to 1,164 s each on 16 vCPUs (AMD EPYC, Intel Xeon).", "optB88-vdW single point on a slab in our DFT code, with a search for lower electronic states, 2 runs (117 to 154 atoms): 94 to 271 s each on 16 vCPUs (AMD EPYC, Intel Xeon).", "RPBE single point on a slab in our DFT code, with a search for lower electronic states, 2 runs (117 to 154 atoms): 81 to 209 s each on 16 vCPUs (Intel Xeon).", "rev-vdW-DF2 force constants of an adsorbate by finite differences in our DFT code, 7 runs (154 atoms): 1,718 to 5,871 s each on 16 vCPUs (AMD EPYC, Intel Xeon)."]}